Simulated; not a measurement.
{"formula": "Na2ZnP2O7", "space_group": "P4_2/mnm", "property": "refractive index and optical absorption", "method": {"name": "r²SCAN by independent particles, moved to HSE06's gap, without excitons, local fields, phonons or spin–orbit coupling", "program": "dft", "known_error": "In our tests on 54 crystals with direct gaps over 1.2 eV, it missed the refractive index measured below the gap by 3% on average, while Abbe numbers were about a quarter too high, and absorption near the edge was often only half the measured."}, "notes": ["The onsets share the error of HSE06's gap. In our tests on 19 crystals other than halides to which it gave over 6 eV, HSE06 missed the measured gap, mostly an edge of absorption, by 0.65 eV on average, and was usually too narrow.", "The remaining notes are on the crystal's structure and ground state.", "A real form can lie above another if it is made at high pressure or temperature. DFT can also misrank two forms, as r²SCAN puts rutile above anatase, and hcp Co above bcc.", "The gap in r²SCAN is typically 20 to 30% too narrow, by our tests."], "caution": "The crystal's structure or ground state is in some doubt; see the notes after the results.", "structure": {"cell": {"a": 7.717, "c": 10.242}, "sites": [["Na", "4f", 0.1442, 0.1442, 0], ["Na", "4g", 0.3066, 0.6934, 0], ["Zn", "4d", 0, 0.5, 0.25], ["P", "8j", 0.3612, 0.3612, 0.2096], ["O", "4e", 0, 0, 0.3476], ["O", "8j", 0.3633, 0.3633, 0.3561], ["O", "16k", 0.0808, 0.692, 0.3547]], "relaxed_in": "r²SCAN", "starting_structure": "a calculated one from the Materials Project"}, "values": {"refractive_index_at_long_wavelengths": 1.55, "electronic_permittivity": 2.41, "refractive_index_at_589_nm": 1.56, "refractive_index_at_589_nm_by_polarisation": {"across c": 1.56, "along c": 1.57}, "birefringence_at_long_wavelengths": 0.004, "birefringence_at_589_nm": 0.004, "abbe_number": 76, "onset_of_direct_absorption_at_1_per_μm_eV": 6.83, "onset_above_band_gap_eV": 0.72, "onset_of_direct_absorption_at_10_per_μm_eV": 7.9, "direct_absorption_at_589_nm_per_μm": 0, "efficiency_of_an_ideal_solar_cell_0.5_μm_thick_by_direct_absorption_percent": 0.0}, "ground_state": {"method": "r²SCAN", "program": "dft", "energy_above_hull_meV_per_atom": 9, "magnetic_order": "none"}, "notes_on_the_results": {"notes": ["Every transition is moved up by 1.25 eV, which makes the least direct gap 6.11 eV, as in HSE06. That is also its band gap.", "The transition across r²SCAN's least direct gap, at Γ, is forbidden or nearly so: its Kane energy 2|p|²/m is under 0.01 eV. The first transition at that point whose mean Kane energy is 1 eV or more lies 0.67 eV higher.", "Direct absorption that is under 1 per μm, but can still matter in a thick piece, begins at the least direct gap of 6.11 eV.", "Some polarisation reaches 1 per μm at 6.76 eV, and at 6.90 eV all of them do, a spread of 0.14 eV. By axis, it is first reached at 6.90 eV across c and 6.76 eV along c.", "Up to 13 eV, the mean ε₂, smoothed by 0.1 eV, has a peak of 3.0 at 12.8 eV.", "The remaining notes are on the crystal's structure and ground state.", "The crystal lies 9 meV per atom above another structure of this formula, one from the Materials Project in space group P2_1/c."]}, "run_times": {"this_property": ["HSE06 single point with band energies (48 atoms, 8 k-points, bands at 3 k-points): 25 s on 16 vCPUs (AMD EPYC).", "r²SCAN single point with independent-particle optics (48 atoms, 36 k-points, 18-point k-mesh for the optics, 299 bands, k·p interpolation between the k-points): 2.1 min on 4 vCPUs (AMD EPYC).", "r²SCAN single point with independent-particle optics (48 atoms, 36 k-points, 1 k-point for the optics, 86 empty bands): 27 s on 16 vCPUs (AMD EPYC).", "Together these used 22 vCPU-minutes."]}}